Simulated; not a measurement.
{"material": "amorphous Sc₀.₇Si₀.₃O₁.₆₅ on Ge", "family": "amorphous insulators on silicon, germanium and other cubic channels", "design": {"channel": "Ge", "host": "Sc", "guest": "Si", "share": 0.3, "nitrogen": 0}, "what": "one periodic stack of amorphous Sc₀.₇Si₀.₃O₁.₆₅ and Ge(001), with two interfaces", "formula": "Sc36Ge88O100Si15", "method": "A stack is periodic, with two abrupt interfaces on Ge(001), and has no native oxide, interlayer, hydrogen or fixed charge. The insulator has just enough extra anions to take the electrons of the faces' cut bonds. The insulator was melted and quenched between the faces by the learned potential PET-MAD, with every mass set to 25 u, under restraints that keep the channel whole, its back bonds free of anions, the anions apart and the film unpolarised. Then r²SCAN relaxed it for up to about eight steps at one k-point, with the channel's inner planes held, and lined up the two sides by the potentials at their atoms. The insulator's edges are medians over 6 cells of the glass alone, which PET-MAD quenched and r²SCAN relaxed. They are from PBE0 with 1/ε∞ of exact exchange, in one snapshot of PET-MAD's zero-point and 300 K vibrations. The channel's edges are HSE06's at r²SCAN's lattice, with the valence edge raised as spin–orbit coupling raises r²SCAN's. The code is our DFT code, but for the channel's lattice and spin–orbit shift and the glass's ε∞, which are VASP's.", "check_against_measurements": {"summary": "This method failed its check, against internal photoemission from one group on 12 channels and photoemission from seven groups on silicon. Between channels, a change in the insulator's conduction edge over the channel's valence edge was 0.68 eV off (root mean square), where 0.5 was allowed and predicting no change gives 0.70. A change of insulator was 0.69 eV off for electrons, against 0.64, and 0.87 for holes, against 0.92. Without silica, both were about twice as far off as predicting no change. Against internal photoemission, the conduction edges of insulators other than silica lay 0.5 eV too low on silicon, on average, and 0.5 eV too high on germanium. Barriers for holes were 0.7 eV too high on average, and Al₂O₃'s and HfO₂'s on silicon 0.9 to 2.3 eV too high. Nine of the alloy channels weren't compared, SiGe among them. The channel's gap, which the barrier for electrons subtracts, is unchecked, as are the density, the permittivity and the bonds.", "properties": {}}, "caveats": ["The potential feels no long-range field, and it sets where the ions near the interface end up, and so the interface's dipole. Melting eight pairs again in r²SCAN moved their mean barriers by up to 0.7 eV, and the standard errors leave that out.", "A stack has a gap if r²SCAN gives it over 0.3 eV at its one k-point. The others are averaged in, and the mean is unsound if they are the majority.", "By our own rule, a cell is partly crystallised if its cations' strongest Bragg peak is over half a perfect crystal's. Glassy ones have 0.15 to 0.4 of it, and some lie between.", "The hybrid's gaps of these glasses can miss those of real films by about 2 eV either way. Silica's is 9.9 eV against a measured 8.9 (Afanas'ev and Stesmans, 2000)."], "this_stack": {"electron_barrier_ev": 4.25, "hole_barrier_ev": 1.972, "r2scan_gap_at_one_k_point_ev": 0.259}, "mean_of_all_stacks": {"electron_barrier_ev": 3.12, "hole_barrier_ev": 3.101, "percent_with_a_gap": 80.0}, "partly_crystallised": false, "strongest_bragg_peak_of_the_cations": 0.239, "mean_atom_of_the_channel_faces": {"bonds_to_insulator_anions": 1.875, "bonds_to_insulator_cations": 0.0, "bonds_along_the_face": 0.125, "share_with_under_four_bonds": 0.125}, "largest_force_left_ev_angstrom": 1.595, "quench_ps": 13.8, "structure_from_learned_potential": {"lattice_angstrom": [[11.361, 0.0, 0.0], [0.0, 11.361, 0.0], [0.0, 0.0, 32.522]], "sites_fractional": [["Ge", 0.0049, 0.0044, 0.439], ["Ge", 0.2806, 0.279, 0.4298], ["Ge", 0.04, 0.5532, 0.4335], ["Ge", 0.2097, 0.7257, 0.452], ["Ge", 0.5123, 0.0234, 0.4425], ["Ge", 0.7407, 0.2248, 0.4441], ["Ge", 0.4767, 0.5001, 0.4353], ["Ge", 0.7811, 0.8064, 0.4561], ["Ge", 0.1242, 0.387, 0.3928], ["Ge", 0.3914, 0.1318, 0.3909], ["Ge", 0.138, 0.8755, 0.398], ["Ge", 0.3593, 0.6369, 0.3928], ["Ge", 0.6358, 0.3809, 0.3996], ["Ge", 0.8786, 0.1302, 0.3941], ["Ge", 0.6284, 0.8758, 0.4005], ["Ge", 0.8739, 0.6504, 0.3977], ["Ge", 0.0024, 0.2538, 0.3504], ["Ge", 0.2563, 0.0037, 0.3517], ["Ge", 0.0059, 0.7572, 0.351], ["Ge", 0.252, 0.5016, 0.3478], ["Ge", 0.5131, 0.2608, 0.3499], ["Ge", 0.7508, 0.9986, 0.3521], ["Ge", 0.5033, 0.7532, 0.3526], ["Ge", 0.7593, 0.5078, 0.3533], ["Ge", 0.125, 0.125, 0.3057], ["Ge", 0.375, 0.375, 0.3057], ["Ge", 0.125, 0.625, 0.3057], ["Ge", 0.375, 0.875, 0.3057], ["Ge", 0.625, 0.125, 0.3057], ["Ge", 0.875, 0.375, 0.3057], ["Ge", 0.625, 0.625, 0.3057], ["Ge", 0.875, 0.875, 0.3057], ["Ge", 0.0, 0.0, 0.262], ["Ge", 0.25, 0.25, 0.262], ["Ge", 0.0, 0.5, 0.262], ["Ge", 0.25, 0.75, 0.262], ["Ge", 0.5, 0.0, 0.262], ["Ge", 0.75, 0.25, 0.262], ["Ge", 0.5, 0.5, 0.262], ["Ge", 0.75, 0.75, 0.262], ["Ge", 0.125, 0.375, 0.2183], ["Ge", 0.375, 0.125, 0.2183], ["Ge", 0.125, 0.875, 0.2183], ["Ge", 0.375, 0.625, 0.2183], ["Ge", 0.625, 0.375, 0.2183], ["Ge", 0.875, 0.125, 0.2183], ["Ge", 0.625, 0.875, 0.2183], ["Ge", 0.875, 0.625, 0.2183], ["Ge", 0.0, 0.25, 0.1747], ["Ge", 0.25, 0.0, 0.1747], ["Ge", 0.0, 0.75, 0.1747], ["Ge", 0.25, 0.5, 0.1747], ["Ge", 0.5, 0.25, 0.1747], ["Ge", 0.75, 0.0, 0.1747], ["Ge", 0.5, 0.75, 0.1747], ["Ge", 0.75, 0.5, 0.1747], ["Ge", 0.125, 0.125, 0.131], ["Ge", 0.375, 0.375, 0.131], ["Ge", 0.125, 0.625, 0.131], ["Ge", 0.375, 0.875, 0.131], ["Ge", 0.625, 0.125, 0.131], ["Ge", 0.875, 0.375, 0.131], ["Ge", 0.625, 0.625, 0.131], ["Ge", 0.875, 0.875, 0.131], ["Ge", 0.0027, 0.9989, 0.086], ["Ge", 0.2581, 0.2426, 0.089], ["Ge", 0.0065, 0.4947, 0.0886], ["Ge", 0.2598, 0.7431, 0.0854], ["Ge", 0.5081, 0.9932, 0.0847], ["Ge", 0.7575, 0.2421, 0.0851], ["Ge", 0.5057, 0.4959, 0.0849], ["Ge", 0.7481, 0.7528, 0.0897], ["Ge", 0.1332, 0.3664, 0.0477], ["Ge", 0.3905, 0.1296, 0.044], ["Ge", 0.1346, 0.8723, 0.0451], ["Ge", 0.3905, 0.6261, 0.038], ["Ge", 0.6291, 0.3609, 0.0419], ["Ge", 0.8777, 0.1155, 0.0379], ["Ge", 0.6471, 0.8774, 0.0397], ["Ge", 0.8763, 0.626, 0.0521], ["Ge", 0.0372, 0.2273, 0.9988], ["Ge", 0.252, 0.0113, 0.004], ["Ge", 0.987, 0.7571, 0.0073], ["Ge", 0.2686, 0.475, 0.0029], ["Ge", 0.4894, 0.2606, 0.9882], ["Ge", 0.7794, 0.9768, 0.9842], ["Ge", 0.5613, 0.7179, 0.9939], ["Ge", 0.7616, 0.4997, 0.0077], ["Sc", 0.1805, 0.2521, 0.6063], ["Sc", 0.1543, 0.7937, 0.729], ["O", 0.3599, 0.75, 0.4728], ["Sc", 0.2512, 0.2274, 0.7795], ["O", 0.1525, 0.362, 0.7754], ["O", 0.2066, 0.1521, 0.5477], ["O", 0.36, 0.3116, 0.6545], ["O", 0.1911, 0.6878, 0.6004], ["Sc", 0.3649, 0.4289, 0.5257], ["Sc", 0.1524, 0.6254, 0.5449], ["Sc", 0.8659, 0.9165, 0.6749], ["O", 0.2994, 0.9376, 0.8524], ["O", 0.6082, 0.2335, 0.6589], ["O", 0.4629, 0.1207, 0.8718], ["O", 0.4744, 0.3691, 0.8818], ["O", 0.2507, 0.2007, 0.4759], ["O", 0.6353, 0.1122, 0.4595], ["O", 0.8352, 0.2914, 0.6479], ["Sc", 0.4446, 0.9173, 0.7134], ["Si", 0.6443, 0.8411, 0.5422], ["Si", 0.4002, 0.252, 0.8762], ["O", 0.7459, 0.7615, 0.6583], ["Si", 0.355, 0.0246, 0.6224], ["Si", 0.6308, 0.7591, 0.9004], ["O", 0.1561, 0.7167, 0.6704], ["O", 0.4364, 0.0102, 0.488], ["Si", 0.0563, 0.4191, 0.5134], ["Sc", 0.944, 0.7639, 0.916], ["O", 0.3402, 0.5473, 0.6447], ["Si", 0.322, 0.866, 0.8091], ["Sc", 0.6241, 0.6943, 0.6976], ["Sc", 0.6131, 0.093, 0.6105], ["O", 0.3869, 0.7396, 0.8191], ["Si", 0.0322, 0.5196, 0.855], ["Sc", 0.4602, 0.2067, 0.6913], ["O", 0.7873, 0.5095, 0.617], ["O", 0.0316, 0.9278, 0.7218], ["O", 0.807, 0.2208, 0.4915], ["Sc", 0.8274, 0.6807, 0.6145], ["O", 0.1731, 0.177, 0.7193], ["O", 0.7506, 0.037, 0.6461], ["Si", 0.7191, 0.2996, 0.8363], ["Sc", 0.0752, 0.3307, 0.7166], ["O", 0.0757, 0.4087, 0.8823], ["Si", 0.8434, 0.3158, 0.7558], ["Sc", 0.1383, 0.0378, 0.6836], ["Sc", 0.7644, 0.178, 0.6875], ["O", 0.1893, 0.4952, 0.9588], ["O", 0.1464, 0.0849, 0.892], ["O", 0.1305, 0.7393, 0.4989], ["O", 0.2912, 0.6568, 0.7529], ["O", 0.2305, 0.0938, 0.6321], ["O", 0.6101, 0.5043, 0.6976], ["O", 0.6022, 0.3359, 0.8088], ["Sc", 0.1662, 0.5277, 0.6587], ["O", 0.8407, 0.7076, 0.4909], ["O", 0.8736, 0.4544, 0.9754], ["O", 0.9284, 0.2153, 0.7351], ["Sc", 0.1636, 0.542, 0.7727], ["O", 0.7156, 0.3051, 0.7338], ["O", 0.802, 0.0224, 0.7298], ["O", 0.5298, 0.693, 0.7575], ["O", 0.7508, 0.7725, 0.5659], ["O", 0.0469, 0.2794, 0.5053], ["O", 0.3446, 0.6169, 0.541], ["Si", 0.4317, 0.6794, 0.5086], ["Sc", 0.1589, 0.2559, 0.8975], ["O", 0.0247, 0.6738, 0.9642], ["Si", 0.0628, 0.7171, 0.6232], ["O", 0.0725, 0.0559, 0.485], ["O", 0.7722, 0.736, 0.9077], ["O", 0.7036, 0.8937, 0.4991], ["O", 0.0449, 0.2924, 0.95], ["O", 0.4653, 0.768, 0.6789], ["Sc", 0.3164, 0.0352, 0.9039], ["O", 0.3167, 0.9615, 0.9591], ["O", 0.1926, 0.4655, 0.5087], ["O", 0.1417, 0.4952, 0.7146], ["O", 0.886, 0.9996, 0.5536], ["O", 0.2961, 0.3929, 0.5852], ["O", 0.3347, 0.8899, 0.6113], ["Sc", 0.6816, 0.7549, 0.7857], ["O", 0.2904, 0.2602, 0.8435], ["O", 0.4514, 0.2846, 0.5248], ["O", 0.034, 0.6736, 0.7619], ["O", 0.5729, 0.0855, 0.7292], ["O", 0.3908, 0.3814, 0.9948], ["O", 0.6113, 0.8834, 0.8775], ["Sc", 0.0208, 0.4819, 0.9423], ["O", 0.903, 0.9116, 0.4647], ["O", 0.7697, 0.6991, 0.7389], ["O", 0.4273, 0.2942, 0.7435], ["O", 0.6607, 0.6002, 0.9845], ["Sc", 0.8924, 0.1216, 0.6046], ["O", 0.9961, 0.7249, 0.5729], ["O", 0.0426, 0.8356, 0.8754], ["O", 0.0974, 0.3625, 0.6509], ["O", 0.7066, 0.1728, 0.8579], ["Si", 0.6681, 0.9922, 0.7462], ["O", 0.4403, 0.0405, 0.6636], ["Si", 0.412, 0.6501, 0.7801], ["O", 0.6952, 0.5659, 0.8024], ["O", 0.8431, 0.7241, 0.8196], ["O", 0.1831, 0.8485, 0.7947], ["Sc", 0.6651, 0.4128, 0.6463], ["O", 0.3967, 0.9354, 0.775], ["O", 0.0034, 0.5853, 0.6346], ["Sc", 0.9803, 0.0505, 0.7632], ["Sc", 0.7853, 0.5859, 0.8573], ["Sc", 0.7496, 0.077, 0.5251], ["Sc", 0.908, 0.8262, 0.533], ["O", 0.6174, 0.9651, 0.5644], ["Sc", 0.0133, 0.7728, 0.8164], ["Sc", 0.5535, 0.4823, 0.8446], ["O", 0.7302, 0.17, 0.5762], ["O", 0.1303, 0.5994, 0.8334], ["Si", 0.1356, 0.1697, 0.505], ["O", 0.2632, 0.9094, 0.7009], ["O", 0.9682, 0.8135, 0.6402], ["Sc", 0.386, 0.1337, 0.5286], ["O", 0.4394, 0.5156, 0.7953], ["O", 0.3225, 0.2215, 0.9193], ["O", 0.9747, 0.0576, 0.6567], ["O", 0.5505, 0.7678, 0.943], ["O", 0.5239, 0.4362, 0.6109], ["O", 0.9598, 0.5915, 0.8928], ["Sc", 0.3264, 0.7429, 0.6436], ["O", 0.373, 0.3903, 0.4529], ["O", 0.8312, 0.2891, 0.8045], ["Sc", 0.116, 0.9868, 0.8415], ["O", 0.0107, 0.2443, 0.5911], ["O", 0.6245, 0.8689, 0.7267], ["O", 0.137, 0.1097, 0.9902], ["O", 0.4927, 0.5576, 0.4873], ["O", 0.4303, 0.0997, 0.5886], ["O", 0.601, 0.6408, 0.8735], ["O", 0.9258, 0.5014, 0.8233], ["O", 0.9657, 0.9441, 0.8092], ["O", 0.9797, 0.4868, 0.4783], ["Si", 0.3891, 0.4232, 0.6243], ["Sc", 0.6095, 0.0349, 0.8481], ["Sc", 0.8697, 0.5876, 0.7688], ["O", 0.8974, 0.8625, 0.9778], ["Sc", 0.5591, 0.4064, 0.7522], ["O", 0.5333, 0.7568, 0.5306], ["O", 0.1237, 0.1108, 0.798], ["O", 0.9137, 0.4328, 0.7414], ["Sc", 0.9434, 0.4058, 0.6147], ["O", 0.0246, 0.4719, 0.5582], ["O", 0.7254, 0.4143, 0.8671], ["O", 0.6708, 0.9615, 0.7954]]}, "structure_after_r2scan": {"lattice_angstrom": [[11.361, 0.0, 0.0], [0.0, 11.361, 0.0], [0.0, 0.0, 32.522]], "sites_fractional": [["Ge", 0.9872, 0.003, 0.4385], ["Ge", 0.269, 0.266, 0.4294], ["Ge", 0.0535, 0.5388, 0.4359], ["Ge", 0.1663, 0.7241, 0.4578], ["Ge", 0.497, 0.0275, 0.4399], ["Ge", 0.732, 0.2204, 0.4444], ["Ge", 0.4582, 0.4911, 0.44], ["Ge", 0.7485, 0.8309, 0.4477], ["Ge", 0.1243, 0.3806, 0.3923], ["Ge", 0.3797, 0.1299, 0.389], ["Ge", 0.1261, 0.8708, 0.3994], ["Ge", 0.3695, 0.6296, 0.391], ["Ge", 0.6234, 0.3788, 0.4015], ["Ge", 0.8726, 0.1348, 0.3929], ["Ge", 0.6115, 0.889, 0.3939], ["Ge", 0.8822, 0.6298, 0.4045], ["Ge", 0.9999, 0.2538, 0.3493], ["Ge", 0.2489, 0.9971, 0.3513], ["Ge", 0.9957, 0.7546, 0.3532], ["Ge", 0.2507, 0.5008, 0.3482], ["Ge", 0.5076, 0.258, 0.3499], ["Ge", 0.75, 0.003, 0.3499], ["Ge", 0.5002, 0.7508, 0.3501], ["Ge", 0.7496, 0.5062, 0.3563], ["Ge", 0.125, 0.125, 0.3057], ["Ge", 0.375, 0.375, 0.3057], ["Ge", 0.125, 0.625, 0.3057], ["Ge", 0.375, 0.875, 0.3057], ["Ge", 0.625, 0.125, 0.3057], ["Ge", 0.875, 0.375, 0.3057], ["Ge", 0.625, 0.625, 0.3057], ["Ge", 0.875, 0.875, 0.3057], ["Ge", 0.0, 0.0, 0.262], ["Ge", 0.25, 0.25, 0.262], ["Ge", 0.0, 0.5, 0.262], ["Ge", 0.25, 0.75, 0.262], ["Ge", 0.5, 0.0, 0.262], ["Ge", 0.75, 0.25, 0.262], ["Ge", 0.5, 0.5, 0.262], ["Ge", 0.75, 0.75, 0.262], ["Ge", 0.125, 0.375, 0.2183], ["Ge", 0.375, 0.125, 0.2183], ["Ge", 0.125, 0.875, 0.2183], ["Ge", 0.375, 0.625, 0.2183], ["Ge", 0.625, 0.375, 0.2183], ["Ge", 0.875, 0.125, 0.2183], ["Ge", 0.625, 0.875, 0.2183], ["Ge", 0.875, 0.625, 0.2183], ["Ge", 0.0, 0.25, 0.1747], ["Ge", 0.25, 0.0, 0.1747], ["Ge", 0.0, 0.75, 0.1747], ["Ge", 0.25, 0.5, 0.1747], ["Ge", 0.5, 0.25, 0.1747], ["Ge", 0.75, 0.0, 0.1747], ["Ge", 0.5, 0.75, 0.1747], ["Ge", 0.75, 0.5, 0.1747], ["Ge", 0.125, 0.125, 0.131], ["Ge", 0.375, 0.375, 0.131], ["Ge", 0.125, 0.625, 0.131], ["Ge", 0.375, 0.875, 0.131], ["Ge", 0.625, 0.125, 0.131], ["Ge", 0.875, 0.375, 0.131], ["Ge", 0.625, 0.625, 0.131], ["Ge", 0.875, 0.875, 0.131], ["Ge", 0.9996, 0.0012, 0.0857], ["Ge", 0.2511, 0.2488, 0.0887], ["Ge", 0.0033, 0.4973, 0.0886], ["Ge", 0.2554, 0.7455, 0.0851], ["Ge", 0.5064, 0.9935, 0.0853], ["Ge", 0.7564, 0.2419, 0.0859], ["Ge", 0.4961, 0.5034, 0.0856], ["Ge", 0.7438, 0.7564, 0.0894], ["Ge", 0.1258, 0.3695, 0.0454], ["Ge", 0.3704, 0.1153, 0.0449], ["Ge", 0.1256, 0.8703, 0.0436], ["Ge", 0.379, 0.6266, 0.036], ["Ge", 0.6353, 0.3771, 0.0455], ["Ge", 0.8707, 0.1138, 0.0378], ["Ge", 0.6419, 0.8811, 0.0388], ["Ge", 0.8729, 0.6295, 0.0519], ["Ge", 0.0248, 0.2301, 0.9989], ["Ge", 0.2314, 0.0099, 0.0002], ["Ge", 0.9765, 0.7579, 0.0048], ["Ge", 0.2563, 0.4772, 0.9994], ["Ge", 0.4694, 0.2807, 0.0122], ["Ge", 0.7696, 0.9814, 0.984], ["Ge", 0.5458, 0.7234, 0.9951], ["Ge", 0.7534, 0.516, 0.0059], ["Sc", 0.1357, 0.2374, 0.607], ["Sc", 0.0981, 0.7756, 0.7292], ["O", 0.3183, 0.7323, 0.4739], ["Sc", 0.2058, 0.2169, 0.7787], ["O", 0.1034, 0.3492, 0.7722], ["O", 0.1824, 0.1436, 0.5471], ["O", 0.324, 0.2955, 0.6554], ["O", 0.1414, 0.6597, 0.6051], ["Sc", 0.3471, 0.4248, 0.5422], ["Sc", 0.116, 0.6157, 0.548], ["Sc", 0.8375, 0.9133, 0.6746], ["O", 0.2489, 0.9309, 0.8498], ["O", 0.5641, 0.22, 0.6528], ["O", 0.4154, 0.1192, 0.8653], ["O", 0.4255, 0.3686, 0.8773], ["O", 0.2312, 0.1797, 0.473], ["O", 0.6277, 0.1043, 0.4557], ["O", 0.7993, 0.265, 0.6455], ["Sc", 0.3976, 0.8813, 0.7137], ["Si", 0.6191, 0.8247, 0.538], ["Si", 0.3538, 0.2505, 0.8722], ["O", 0.6729, 0.7209, 0.6479], ["Si", 0.3173, 0.0058, 0.6226], ["Si", 0.5885, 0.7616, 0.8999], ["O", 0.0858, 0.7007, 0.6711], ["O", 0.4271, 0.0082, 0.4861], ["Si", 0.0414, 0.4091, 0.5138], ["Sc", 0.9037, 0.7605, 0.9159], ["O", 0.2895, 0.5327, 0.6522], ["Si", 0.2682, 0.8581, 0.8071], ["Sc", 0.5703, 0.6693, 0.6926], ["Sc", 0.5814, 0.0744, 0.609], ["O", 0.3314, 0.7302, 0.8163], ["Si", 0.9826, 0.5179, 0.8539], ["Sc", 0.423, 0.1852, 0.6906], ["O", 0.7342, 0.4794, 0.6097], ["O", 0.9886, 0.9161, 0.7181], ["O", 0.7917, 0.2117, 0.4924], ["Sc", 0.7752, 0.6537, 0.6099], ["O", 0.1095, 0.1544, 0.719], ["O", 0.7177, 0.0267, 0.6452], ["Si", 0.6679, 0.3001, 0.8352], ["Sc", 0.0209, 0.317, 0.7157], ["O", 0.0324, 0.4085, 0.8808], ["Si", 0.7908, 0.3117, 0.7549], ["Sc", 0.103, 0.0172, 0.6816], ["Sc", 0.7128, 0.168, 0.6889], ["O", 0.1735, 0.4985, 0.9563], ["O", 0.1031, 0.0802, 0.8909], ["O", 0.081, 0.7456, 0.5027], ["O", 0.2333, 0.6442, 0.7503], ["O", 0.1972, 0.0827, 0.6315], ["O", 0.5483, 0.4844, 0.6909], ["O", 0.5525, 0.3341, 0.8068], ["Sc", 0.1123, 0.5108, 0.6573], ["O", 0.825, 0.6968, 0.4559], ["O", 0.8509, 0.4558, 0.9716], ["O", 0.8714, 0.2074, 0.7339], ["Sc", 0.1056, 0.5279, 0.7708], ["O", 0.6653, 0.3071, 0.7312], ["O", 0.7672, 0.0062, 0.7273], ["O", 0.4662, 0.6995, 0.7524], ["O", 0.7294, 0.7463, 0.5543], ["O", 0.032, 0.2723, 0.5011], ["O", 0.3097, 0.6191, 0.5458], ["Si", 0.3947, 0.6704, 0.5111], ["Sc", 0.1151, 0.2516, 0.8953], ["O", 0.0029, 0.6726, 0.961], ["Si", 0.0068, 0.6963, 0.6252], ["O", 0.0508, 0.0444, 0.4858], ["O", 0.731, 0.7405, 0.9048], ["O", 0.6753, 0.876, 0.4938], ["O", 0.0225, 0.2962, 0.9502], ["O", 0.4178, 0.7486, 0.6743], ["Sc", 0.2754, 0.0334, 0.9001], ["O", 0.2951, 0.9619, 0.9553], ["O", 0.1767, 0.4583, 0.5116], ["O", 0.0806, 0.4837, 0.7128], ["O", 0.8586, 0.9808, 0.552], ["O", 0.2367, 0.3885, 0.591], ["O", 0.2847, 0.8744, 0.6099], ["Sc", 0.627, 0.7475, 0.7813], ["O", 0.2423, 0.2593, 0.8403], ["O", 0.4141, 0.2766, 0.5281], ["O", 0.9779, 0.6656, 0.76], ["O", 0.5582, 0.0942, 0.7242], ["O", 0.3782, 0.3776, 0.9872], ["O", 0.5612, 0.884, 0.8765], ["Sc", 0.0008, 0.4852, 0.9408], ["O", 0.8698, 0.9241, 0.4625], ["O", 0.711, 0.6825, 0.7342], ["O", 0.3769, 0.271, 0.7425], ["O", 0.6461, 0.6077, 0.983], ["Sc", 0.8542, 0.1128, 0.606], ["O", 0.9626, 0.7114, 0.5718], ["O", 0.9913, 0.8315, 0.8724], ["O", 0.0486, 0.3433, 0.6502], ["O", 0.6578, 0.173, 0.8568], ["Si", 0.6306, 0.9843, 0.7428], ["O", 0.3967, 0.018, 0.6655], ["Si", 0.3558, 0.6433, 0.7767], ["O", 0.6387, 0.567, 0.8009], ["O", 0.788, 0.7219, 0.8148], ["O", 0.13, 0.8405, 0.7924], ["Sc", 0.6057, 0.3982, 0.6402], ["O", 0.3417, 0.9261, 0.772], ["O", 0.9446, 0.5633, 0.6318], ["Sc", 0.9478, 0.049, 0.76], ["Sc", 0.7364, 0.5891, 0.8564], ["Sc", 0.7247, 0.0639, 0.5236], ["Sc", 0.8952, 0.8216, 0.5325], ["O", 0.5994, 0.947, 0.5612], ["Sc", 0.9579, 0.7704, 0.8139], ["Sc", 0.5046, 0.4865, 0.8424], ["O", 0.6944, 0.1542, 0.5731], ["O", 0.0798, 0.5938, 0.8303], ["Si", 0.1167, 0.16, 0.5038], ["O", 0.2193, 0.8736, 0.6949], ["O", 0.901, 0.7871, 0.6379], ["Sc", 0.3602, 0.121, 0.5294], ["O", 0.3925, 0.5101, 0.7902], ["O", 0.2794, 0.2165, 0.915], ["O", 0.9495, 0.0322, 0.6502], ["O", 0.5188, 0.7702, 0.9446], ["O", 0.4566, 0.4322, 0.603], ["O", 0.9154, 0.591, 0.8919], ["Sc", 0.2654, 0.7384, 0.6476], ["O", 0.3602, 0.3761, 0.4509], ["O", 0.7797, 0.2881, 0.8034], ["Sc", 0.0651, 0.9804, 0.8414], ["O", 0.9709, 0.2307, 0.5867], ["O", 0.5805, 0.8661, 0.7216], ["O", 0.1221, 0.1128, 0.9869], ["O", 0.4588, 0.5489, 0.4915], ["O", 0.4004, 0.0725, 0.5884], ["O", 0.5554, 0.6432, 0.8734], ["O", 0.8738, 0.5007, 0.8229], ["O", 0.9189, 0.9414, 0.805], ["O", 0.9708, 0.4804, 0.4773], ["Si", 0.3352, 0.415, 0.6291], ["Sc", 0.5648, 0.0328, 0.8457], ["Sc", 0.8156, 0.5814, 0.767], ["O", 0.882, 0.8613, 0.9767], ["Sc", 0.5021, 0.3923, 0.7506], ["O", 0.5004, 0.7517, 0.5276], ["O", 0.0814, 0.1036, 0.7982], ["O", 0.8657, 0.426, 0.7411], ["Sc", 0.8954, 0.3849, 0.6124], ["O", 0.9949, 0.4599, 0.5569], ["O", 0.6735, 0.4167, 0.8649], ["O", 0.6205, 0.9565, 0.7919]]}, "definitions": "The barrier for holes is the channel's valence edge less the insulator's, and that for electrons is the insulator's conduction edge less the channel's. By our own rule, the glass's valence edge passes over one filled level for every 20 anions, which in oxides usually puts it 0.2 to 0.7 eV under the highest, and with nitrogen can put it further. Its conduction edge passes over up to as many empty levels that are spread over fewer than ten atoms.", "run_times": ["r²SCAN and HSE06 on the channel's crystal in our DFT code (8 atoms): 44 s on 16 vCPUs (Intel Xeon).", "melt, quench and vibrations of the glass with PET-MAD, 6 runs (106 atoms): 912 to 1,011 s each on 4 vCPUs (Intel Xeon).", "r²SCAN relaxation of the glass in our DFT code, 6 runs (106 atoms): 208 to 504 s each on 16 vCPUs (AMD EPYC, Intel Xeon).", "levels of the glass in our DFT code, once with HSE06 and twice with dielectric-dependent PBE0, 6 runs (106 atoms): 251 to 939 s each on 16 vCPUs (AMD EPYC, Intel Xeon).", "melt and quench of the insulator on the channel with PET-MAD, 10 runs (239 atoms): 622 to 2,443 s each on 16 vCPUs (AMD EPYC, Intel Xeon).", "r²SCAN relaxation of the stack in our DFT code, 10 runs (239 atoms): 214 to 641 s each on 16 vCPUs (AMD EPYC, Intel Xeon)."]}